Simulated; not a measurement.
{"formula": "La2MgSnO6", "space_group": "P2_1/c", "property": "effective masses", "method": {"name": "r²SCAN without spin–orbit coupling or phonons, as the bare bands' conductivity masses, averaged over each edge's carriers at 300 K", "program": "The DFT code and BoltzTraP2 26.3.1", "known_error": "In our tests against HSE06 with spin–orbit coupling, r²SCAN's mean masses were 8% off for the electrons of 12 semiconductors and 13% off for the holes of nine, which were mostly too light."}, "notes": ["A carrier's mass is the harmonic mean over directions.", "The distance to the next band is the least at one k-point, among the states within 0.1 eV of the edge.", "Coordinates of k are in the reciprocal axes of the conventional cell.", "The remaining notes are on the crystal's structure and ground state.", "The gap in r²SCAN is typically 20 to 30% too narrow, by our tests."], "caution": "The crystal's structure or ground state is in some doubt; see the notes after the results.", "values": {"electron_mass_mₑ": 0.7, "electron_masses_by_direction_mₑ": {"along b": 0.58, "at 3° from the normal to the ab plane": 0.73, "at 3° from a": 0.84}, "electron_density_of_states_mass_mₑ": 0.68, "effective_density_of_conduction_states_at_300_K_per_cm3": 1.4e+19, "conduction_bottom_at": "Γ", "distance_to_the_next_conduction_band_eV": 0.46, "hole_mass_mₑ": 1.9, "hole_masses_by_direction_mₑ": {"along b": 1.5, "at 27° from the normal to the bc plane": 1.8, "at 8° from [10−1]": 2.7}, "hole_density_of_states_mass_mₑ": 1.7, "effective_density_of_valence_states_at_300_K_per_cm3": 5.7e+19, "valence_top_at": "zone-boundary point k = (0.5, 0, 0)", "distance_to_the_next_valence_band_eV": 0.08}, "structure": {"cell": {"a": 5.64, "b": 5.732, "c": 9.804, "beta": 124.98}, "sites": [["La", "4e", 0.2389, 0.0412, 0.7496], ["Mg", "2a", 0, 0, 0], ["Sn", "2d", 0.5, 0, 0.5], ["O", "4e", 0.1613, 0.2066, 0.4519], ["O", "4e", 0.245, 0.7097, 0.4507], ["O", "4e", 0.3426, 0.0268, 0.2516]], "relaxed_in": "r²SCAN", "starting_structure": "a calculated one from the Materials Project"}, "ground_state": {"method": "r²SCAN", "program": "dft", "energy_above_hull_meV_per_atom": 0, "magnetic_order": "none"}, "notes_on_the_results": {"notes": ["The remaining notes are on the crystal's structure and ground state.", "Learned potentials relaxed some other structures of this formula and put them higher, and DFT didn't calculate them, so one may still be lower."]}, "run_times": {"this_property": ["r²SCAN single point with band energies, 5 runs (20 atoms, 36 k-points): from 10 s (bands at 63 k-points) to 23 s (bands at 320 k-points) on 16 vCPUs (AMD EPYC), summing to 89 s.", "BoltzTraP2, band interpolation and Boltzmann transport (20 atoms, 7 bands, 573 irreducible k-points): 9 s on 4 vCPUs (AMD EPYC).", "Together these used 24 vCPU-minutes."]}}